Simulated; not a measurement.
{"series": "the step Si–H–Si → Si–Si + H on a nearby anion, in a cell of charge +1, at the O vacancy of amorphous SiO₂ in a stack of amorphous SiO₂ on monolayer MoS₂, by its depth at interface 1, monolayer MoS₂ under amorphous SiO₂", "what_changes": "its depth, and with it the local bonds and strain, which differ from site to site", "about": "These values are gathered from the members' own records, and the series may have further members that aren't given here. A pair of members is compared in the methods that have both. The methods disagree on it if two put it in opposite orders, each by more than any stated margin, and it's otherwise too close to tell if one is within that margin. Signs are counted likewise. A percentage is null where the mean size is within the margin. Agreement between methods doesn't show that they're right.", "quantities": [{"quantity": "the barrier from the start, in eV", "methods_and_checks": ["Plane-wave PAW DFT, with waves that fade out about a cutoff of 510 eV and end at 561, the one k-point (¼, ¼, ¼) and 0.01 eV of Gaussian smearing. A learned potential proposed each route, and r²SCAN and HSE06 each relaxed its ends and its elastic band, unless a member's note says otherwise. The other hybrids are single points on HSE06's path, and the other functionals on r²SCAN's. Each member has its own lowest route, so the partner atoms can differ, as well as what the series changes. A route has a start and an end. Each is this route's own local minimum, with the reactants or the products side by side, and their lowest form can lie well under it. In this stack r²SCAN has rVV10 and HSE06 has D3(BJ), and the others have no dispersion. Against 10 measured activation energies of H₂'s reaction with dangling bonds and of the H's loss, with zero-point terms, HSE06 was 0.35 eV off on average (16% of their size). That missed our marks, but beat predicting no change between like cases. The others' mean misses were: HISS 0.36 eV (17%), r²SCAN 0.39 eV (18%). At the Si and Ge of a channel, its barriers counted from H₂ in the gas were on average 0.33 eV too low (21%), and its energies to free an H atom 0.48 eV too high (18%). Some of the measured barriers count from H₂ dissolved in the oxide, which could move that first error by 0.1 eV (6%) either way. Those are all in Si, SiGe, SiC or SiO₂, and no other material's, passivant's or step's energy was checked."], "members": [{"member": "at a depth of 2.5 Å (O149, which was bonded to four O)", "note": "In r²SCAN an atom over 5 Å away moves by over 0.4 Å between the ends, so the energies may include a change in the stack itself. In r²SCAN another route's end, with the products placed otherwise, lies 0.06 eV under this one's, so the barrier from there is that much higher.", "HSE06": 2.79, "HISS": 3.04, "r²SCAN": 2.79}, {"member": "at a depth of 3.2 Å (O106, which was bonded to four O)", "note": "In r²SCAN another route's end, with the products placed otherwise, lies 0.32 eV under this one's, so the barrier from there is that much higher.", "HSE06": 2.22, "HISS": 2.39, "r²SCAN": 2.21}, {"member": "at a depth of 4.5 Å (O130, which was bonded to four O)", "note": "In r²SCAN another route's end, with the products placed otherwise, lies 0.07 eV under this one's, so the barrier from there is that much higher.", "HSE06": 2.05, "HISS": 2.26, "r²SCAN": 2.08}, {"member": "at a depth of 8.0 Å (O97, which was bonded to four O)", "note": "In HSE06 and r²SCAN an atom over 5 Å away moves by over 0.4 Å between the ends, so the energies may include a change in the stack itself. In r²SCAN another route's end, with the products placed otherwise, lies 0.63 eV under this one's, so the barrier from there is that much higher.", "HSE06": 2.42, "HISS": 2.74, "r²SCAN": 2.36}], "agreement": {"margin": 0.05, "all methods": {"on_each_member's_sign": {"agree": 4, "disagree": 0}, "on_each_pair's_order": {"agree": 6, "disagree": 0}}, "HISS against HSE06": {"on_each_member's_sign": {"agree": 4, "disagree": 0}, "on_each_pair's_order": {"agree": 6, "disagree": 0}, "mean_difference": 0.238, "mean_absolute_difference_as_percent_of_the_mean_size": 10.0, "mean_absolute_difference_in_changes_between_members_as_percent_of_their_mean_size": 20.2}, "r²SCAN against HSE06": {"on_each_member's_sign": {"agree": 4, "disagree": 0}, "on_each_pair's_order": {"agree": 6, "disagree": 0}, "mean_difference": -0.01, "mean_absolute_difference_as_percent_of_the_mean_size": 1.1, "mean_absolute_difference_in_changes_between_members_as_percent_of_their_mean_size": 11.6}}}, {"quantity": "the reverse barrier, in eV", "methods_and_checks": ["Plane-wave PAW DFT, with waves that fade out about a cutoff of 510 eV and end at 561, the one k-point (¼, ¼, ¼) and 0.01 eV of Gaussian smearing. A learned potential proposed each route, and r²SCAN and HSE06 each relaxed its ends and its elastic band, unless a member's note says otherwise. The other hybrids are single points on HSE06's path, and the other functionals on r²SCAN's. Each member has its own lowest route, so the partner atoms can differ, as well as what the series changes. A route has a start and an end. Each is this route's own local minimum, with the reactants or the products side by side, and their lowest form can lie well under it. In this stack r²SCAN has rVV10 and HSE06 has D3(BJ), and the others have no dispersion. Against 10 measured activation energies of H₂'s reaction with dangling bonds and of the H's loss, with zero-point terms, HSE06 was 0.35 eV off on average (16% of their size). That missed our marks, but beat predicting no change between like cases. The others' mean misses were: HISS 0.36 eV (17%), r²SCAN 0.39 eV (18%). At the Si and Ge of a channel, its barriers counted from H₂ in the gas were on average 0.33 eV too low (21%), and its energies to free an H atom 0.48 eV too high (18%). Some of the measured barriers count from H₂ dissolved in the oxide, which could move that first error by 0.1 eV (6%) either way. Those are all in Si, SiGe, SiC or SiO₂, and no other material's, passivant's or step's energy was checked."], "members": [{"member": "at a depth of 2.5 Å (O149, which was bonded to four O)", "note": "In r²SCAN an atom over 5 Å away moves by over 0.4 Å between the ends, so the energies may include a change in the stack itself. In r²SCAN another route's end, with the products placed otherwise, lies 0.06 eV under this one's, so the barrier from there is that much higher.", "HSE06": 2.16, "HISS": 2.37, "r²SCAN": 2.03}, {"member": "at a depth of 3.2 Å (O106, which was bonded to four O)", "note": "In r²SCAN another route's end, with the products placed otherwise, lies 0.32 eV under this one's, so the barrier from there is that much higher.", "HSE06": 1.84, "HISS": 2.01, "r²SCAN": 1.71}, {"member": "at a depth of 4.5 Å (O130, which was bonded to four O)", "note": "In r²SCAN another route's end, with the products placed otherwise, lies 0.07 eV under this one's, so the barrier from there is that much higher.", "HSE06": 1.63, "HISS": 1.74, "r²SCAN": 1.5}, {"member": "at a depth of 8.0 Å (O97, which was bonded to four O)", "note": "In HSE06 and r²SCAN an atom over 5 Å away moves by over 0.4 Å between the ends, so the energies may include a change in the stack itself. In r²SCAN another route's end, with the products placed otherwise, lies 0.63 eV under this one's, so the barrier from there is that much higher.", "HSE06": 1.68, "HISS": 1.89, "r²SCAN": 1.56}], "agreement": {"margin": 0.05, "all methods": {"on_each_member's_sign": {"agree": 4, "disagree": 0}, "on_each_pair's_order": {"agree": 5, "disagree": 0, "too_close_to_tell": 1}}, "HISS against HSE06": {"on_each_member's_sign": {"agree": 4, "disagree": 0}, "on_each_pair's_order": {"agree": 5, "disagree": 0, "too_close_to_tell": 1}, "mean_difference": 0.175, "mean_absolute_difference_as_percent_of_the_mean_size": 9.6, "mean_absolute_difference_in_changes_between_members_as_percent_of_their_mean_size": 19.4}, "r²SCAN against HSE06": {"on_each_member's_sign": {"agree": 4, "disagree": 0}, "on_each_pair's_order": {"agree": 5, "disagree": 0, "too_close_to_tell": 1}, "mean_difference": -0.128, "mean_absolute_difference_as_percent_of_the_mean_size": 7.0, "mean_absolute_difference_in_changes_between_members_as_percent_of_their_mean_size": 1.7}}}, {"quantity": "the reaction energy, in eV", "methods_and_checks": ["Plane-wave PAW DFT, with waves that fade out about a cutoff of 510 eV and end at 561, the one k-point (¼, ¼, ¼) and 0.01 eV of Gaussian smearing. A learned potential proposed each route, and r²SCAN and HSE06 each relaxed its ends and its elastic band, unless a member's note says otherwise. The other hybrids are single points on HSE06's path, and the other functionals on r²SCAN's. Each member has its own lowest route, so the partner atoms can differ, as well as what the series changes. A route has a start and an end. Each is this route's own local minimum, with the reactants or the products side by side, and their lowest form can lie well under it. In this stack r²SCAN has rVV10 and HSE06 has D3(BJ), and the others have no dispersion. Against 10 measured activation energies of H₂'s reaction with dangling bonds and of the H's loss, with zero-point terms, HSE06 was 0.35 eV off on average (16% of their size). That missed our marks, but beat predicting no change between like cases. The others' mean misses were: HISS 0.36 eV (17%), r²SCAN 0.39 eV (18%). At the Si and Ge of a channel, its barriers counted from H₂ in the gas were on average 0.33 eV too low (21%), and its energies to free an H atom 0.48 eV too high (18%). Some of the measured barriers count from H₂ dissolved in the oxide, which could move that first error by 0.1 eV (6%) either way. Those are all in Si, SiGe, SiC or SiO₂, and no other material's, passivant's or step's energy was checked."], "members": [{"member": "at a depth of 2.5 Å (O149, which was bonded to four O)", "note": "In r²SCAN an atom over 5 Å away moves by over 0.4 Å between the ends, so the energies may include a change in the stack itself. In r²SCAN another route's end, with the products placed otherwise, lies 0.06 eV under this one's, so the barrier from there is that much higher.", "HSE06": 0.64, "HISS": 0.67, "r²SCAN": 0.76}, {"member": "at a depth of 3.2 Å (O106, which was bonded to four O)", "note": "In r²SCAN another route's end, with the products placed otherwise, lies 0.32 eV under this one's, so the barrier from there is that much higher.", "HSE06": 0.38, "HISS": 0.38, "r²SCAN": 0.5}, {"member": "at a depth of 4.5 Å (O130, which was bonded to four O)", "note": "In r²SCAN another route's end, with the products placed otherwise, lies 0.07 eV under this one's, so the barrier from there is that much higher.", "HSE06": 0.42, "HISS": 0.52, "r²SCAN": 0.57}, {"member": "at a depth of 8.0 Å (O97, which was bonded to four O)", "note": "In HSE06 and r²SCAN an atom over 5 Å away moves by over 0.4 Å between the ends, so the energies may include a change in the stack itself. In r²SCAN another route's end, with the products placed otherwise, lies 0.63 eV under this one's, so the barrier from there is that much higher.", "HSE06": 0.74, "HISS": 0.85, "r²SCAN": 0.8}], "agreement": {"margin": 0.05, "all methods": {"on_each_member's_sign": {"agree": 4, "disagree": 0}, "on_each_pair's_order": {"agree": 4, "disagree": 0, "too_close_to_tell": 2}}, "HISS against HSE06": {"on_each_member's_sign": {"agree": 4, "disagree": 0}, "on_each_pair's_order": {"agree": 5, "disagree": 0, "too_close_to_tell": 1}, "mean_difference": 0.06, "mean_absolute_difference_as_percent_of_the_mean_size": 11.0, "mean_absolute_difference_in_changes_between_members_as_percent_of_their_mean_size": 30.8}, "r²SCAN against HSE06": {"on_each_member's_sign": {"agree": 4, "disagree": 0}, "on_each_pair's_order": {"agree": 4, "disagree": 0, "too_close_to_tell": 2}, "mean_difference": 0.113, "mean_absolute_difference_as_percent_of_the_mean_size": 20.6, "mean_absolute_difference_in_changes_between_members_as_percent_of_their_mean_size": 20.8}}}]}